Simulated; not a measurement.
{"formula": "ScPuO5", "space_group": "C2/c", "property": "altermagnetism and spin splitting", "method": {"name": "r²SCAN+U (U = 1 eV on Pu)", "program": "dft", "known_error": "Its classing of a given order agreed with a second analysis for all 137 antiferromagnets in our tests, so it is as sure as the calculated order and structure."}, "notes": ["The values leave out spin–orbit coupling.", "The remaining notes are on the crystal's structure and ground state.", "The moments on plutonium are the spins alone, without the orbital moment, which opposes the spin and is usually as large or larger. The real moments on plutonium, and their order, may be quite different, or they may vanish.", "With spin–orbit coupling a gap in r²SCAN+U is usually too narrow, so it needn't be nearer the real one than the gap without.", "r²SCAN+U can choose the wrong magnetic order, or give one to a crystal that really has none."], "values": {"is_altermagnet": false, "largest_spin_moment_within_a_sphere_μB": 1.09, "best_other_order_less_best_altermagnet_meV_per_magnetic_atom": -1.1}, "structure": {"cell": {"a": 8.884, "b": 6.2, "c": 7.963, "beta": 117.31}, "sites": [["Sc", "4e", 0, 0.4674, 0.25], ["Pu", "4a", 0, 0, 0], ["O", "4e", 0, 0.1374, 0.25], ["O", "8f", 0.0161, 0.3046, 0.9495], ["O", "8f", 0.2353, 0.0228, 0.6276]], "relaxed_in": "r²SCAN+U (U = 1 eV on Pu)", "starting_structure": "a calculated one from the Alexandria database"}, "ground_state": {"method": "r²SCAN+U", "program": "dft", "energy_above_hull_meV_per_atom": 193, "magnetic_order": "antiferromagnetic"}, "notes_on_the_results": {"notes": ["In the calculated order, spins are opposed in all of the Pu–Pu pairs at 3.98 Å and in half at 5.38 Å. The real crystal's pattern can be another.", "It isn't an altermagnet, since a translation takes one spin's atoms to the other's, which makes the two spins' bands the same at every k-point. Of the orders that were searched, the best altermagnet lies 1.1 meV per Pu higher. That compares the best order of each sort on the structure and k-points of the search's rougher runs, and so leaves out what each gains by relaxing."]}}